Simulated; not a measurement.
{"formula": "NbVO4", "space_group": "P2_1/c", "property": "Bader charges", "method": {"name": "r²SCAN+U (U = 1 eV on V), with Bader's analysis of the density", "program": "our DFT code", "known_error": "In our tests on over 100 crystals, our DFT code's and VASP's mean charges of an element differed by 0.01 e in the median, and by about 0.3 e at most, in perchlorates, where our DFT code's match a calculation with all the electrons."}, "notes": ["A Bader charge is not an oxidation state: in a salt it's usually smaller, and in an alloy it also counts how the atoms share the space.", "Our own script averages the atoms' charges, and gives any maximum of the density on a bond between two like atoms of a non-metal or metalloid to those atoms.", "The remaining notes are on the crystal's structure and ground state.", "In our tests on oxides, the gap in r²SCAN with a U missed measured ones by 0.5 eV on average, and was about as often too wide as too narrow.", "r²SCAN+U can choose the wrong magnetic order, or give one to a crystal that really has none.", "With a U, an order of the d orbitals can distort a crystal far more than it really does."], "caution": "The crystal's structure or ground state is in some doubt; see the notes after the results.", "values": {"mean_charges_e": {"Nb": 2.89, "V": 1.98, "O": -1.22}, "mean_basin_volumes_Å3": {"Nb": 9.1, "V": 7.7, "O": 12.1}}, "structure": {"cell": {"a": 4.9, "b": 4.533, "c": 11.703, "beta": 90.09}, "sites": [["Nb", "4e", 0.2459, 0.0044, 0.3275], ["V", "4e", 0.2524, 0.0005, 0.0654], ["O", "4e", 0.0723, 0.7428, 0.691], ["O", "4e", 0.0869, 0.735, 0.4375], ["O", "4e", 0.4183, 0.2476, 0.4377], ["O", "4e", 0.4249, 0.2166, 0.192]], "relaxed_in": "r²SCAN+U (U = 1 eV on V)", "starting_structure": "a calculated one from the Materials Project"}, "ground_state": {"method": "r²SCAN+U", "program": "our DFT code", "energy_above_hull_meV_per_atom": 19, "magnetic_order": "antiferromagnetic"}, "notes_on_the_results": {"notes": ["The remaining notes are on the crystal's structure and ground state.", "The crystal's relaxation began in space group Pbcn with 24 atoms in the primitive cell, and didn't keep that symmetry.", "The crystal lies 19 meV per atom above another structure of this formula, one from OQMD in space group C2/m.", "Against the structure on which the magnetic orders were first compared, the lowest one's relaxation shifts atoms by up to 0.06 Å."]}, "run_times": {"this_property": ["Our DFT code, r²SCAN+U single point with Bader charges (48 atoms, 96 k-points, spin-polarised): 1.8 min on 16 vCPUs (AMD EPYC)."]}}